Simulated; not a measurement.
{"formula": "TiSi2", "space_group": "Fddd", "property": "relaxed structure and ground state", "method": {"name": "r²SCAN+D4", "program": "dft", "in_general": "The crystal is relaxed with density functional theory in a plane-wave PAW code, using r²SCAN+D4, with spin. That is r²SCAN, a meta-GGA functional, with the D4 correction for dispersion forces. DFT starts from a learned potential's guess (PET-MAD or PET-OMat) where that lies near the starting structure, and from the starting structure too where the guess goes far. A few collinear magnetic orders are tried wherever a moment survives, and the relaxation keeps the starting symmetry unless such an order lowers it. All this is at 0 K, for perfectly ordered crystals, without zero-point energy, spin–orbit coupling or a Hubbard U. D4 adds an attraction between pairs of atoms, whose strength goes by their elements, their numbers of neighbours and their estimated charges, and a term for triples. For many elements the pairs' strength can change abruptly with the number of neighbours, which put steps of up to 40 meV per atom in the energies of their measured crystals as we scaled the cells. Such steps turned up with Be, Na, Mg, K, Ca, Cr, Mn, Fe, Co, Ni, Rb, Sr, Tc, Ru, Pd, In, Sn, Cs, Ba, Eu, Re, Os, Tl and Pb, though seldom with some of them. Smaller ones, of up to about 7 meV per atom, also turned up with some of the other elements, most often Mo and W."}, "structure": {"origin_choice": 2, "cell": {"a": 4.76, "b": 8.195, "c": 8.501}, "sites": [["Ti", "8a", 0.125, 0.125, 0.125], ["Si", "16f", 0.125, 0.4623, 0.125]], "relaxed_in": "r²SCAN+D4", "starting_structure": "a measured one from the Crystallography Open Database", "before_relaxation": {"space_group": "Fddd", "origin_choice": 2, "cell": {"a": 4.8, "b": 8.268, "c": 8.552}, "sites": [["Ti", "8a", 0.125, 0.125, 0.125], ["Si", "16f", 0.125, 0.4617, 0.125]]}}, "values": {"volume_Å3_per_atom": 13.82, "density_g_per_cm3": 4.17, "formation_energy_eV_per_atom": -0.563, "band_gap_eV": 0.0, "magnetic_order": "none"}, "measured": ["Measured at an unlisted temperature: a = 4.800 Å, b = 8.268 Å and c = 8.552 Å (Materials Research Society Symposia Proceedings 646 N4.3.1, 2001; COD 1532210). The relaxed volume is 2.3% smaller. In the measured cell, the relaxed fractional coordinates put every atom within 0.01 Å of its measured place."], "notes_on_the_results": {"notes": ["Relaxed TiSi₂: space group Fddd, 6 atoms in the primitive cell, 13.82 Å³ per atom, 4.17 g/cm³", "Neighbours: Ti has 10 Si (4 at 2.54, 4 at 2.73 and 2 at 2.76 Å) and 4 Ti at 3.18 Å. Si has 5 Si (2 at 2.51, 1 at 2.67 and 2 at 2.78 Å) and 5 Ti (2 at 2.54, 2 at 2.73 and 1 at 2.76 Å).", "Formation energy: −0.563 eV per atom, from ω-Ti (space group P6/mmm; r²SCAN+D4 puts this form 18 meV per atom lower than hcp Ti) and Si (space group Fd-3m).", "Magnetism: no moments. No lower state came from starting with parallel spins.", "Band gap (r²SCAN+D4): none, so it is a metal. The density of states at the Fermi level, averaged over about 0.1 eV, is 0.35 per eV per atom."]}, "run_times": {"this_calculation": ["r²SCAN+D4 single point, 5 runs (6 atoms): from 4 s (360 k-points, light settings) to 18 s (360 k-points, spin-polarised, light settings) on 4 vCPUs, summing to 48 s.", "r²SCAN+D4 relaxation (6 atoms, 8×8×8 k-mesh, 6 steps): 27 s on 4 vCPUs (Intel Xeon).", "r²SCAN+D4 relaxation (6 atoms, 1,080 k-points, 4 steps): 7 s on 16 vCPUs (AMD EPYC).", "r²SCAN+D4 single point with band energies (6 atoms, 576 k-points, bands at 428 k-points): 7 s on 16 vCPUs (AMD EPYC).", "Together these used 8.7 vCPU-minutes."]}}